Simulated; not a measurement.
{"formula": "WNi8Pt3", "space_group": "Pm", "property": "Bader charges", "method": {"name": "r²SCAN, with Bader's analysis of the density", "program": "our DFT code", "known_error": "In our tests on over 100 crystals, our DFT code's and VASP's mean charges of an element differed by 0.01 e in the median, and by about 0.3 e at most, in perchlorates, where our DFT code's match a calculation with all the electrons."}, "notes": ["Sites are numbered by element in the order of the structure's list, and are given only where an element's atoms differ by 0.05 e or more.", "A Bader charge is not an oxidation state: in a salt it's usually smaller, and in an alloy it also counts how the atoms share the space.", "Our own script averages the atoms' charges, and gives any maximum of the density on a bond between two like atoms of a non-metal or metalloid to those atoms.", "Electrons between the atoms, as in an electride, count as an atom's unless the density has a maximum there.", "The values leave out spin–orbit coupling.", "The remaining notes are on the crystal's structure and ground state.", "r²SCAN can give a metal moments that are too large, or that the real one lacks, and can choose the wrong order."], "caution": "The crystal's structure or ground state is in some doubt; see the notes after the results.", "structure": {"cell": {"a": 5.183, "b": 2.653, "c": 10.8, "beta": 91.06}, "sites": [["W", "1a", 0, 0, 0], ["Ni", "1a", 0.0138, 0, 0.6498], ["Ni", "1a", 0.0171, 0, 0.3366], ["Ni", "1a", 0.4932, 0, 0.3407], ["Ni", "1a", 0.5008, 0, 0.0007], ["Ni", "1b", 0.2494, 0.5, 0.488], ["Ni", "1b", 0.2567, 0.5, 0.1694], ["Ni", "1b", 0.748, 0.5, 0.8318], ["Ni", "1b", 0.7729, 0.5, 0.4842], ["Pt", "1a", 0.5253, 0, 0.645], ["Pt", "1b", 0.2522, 0.5, 0.8269], ["Pt", "1b", 0.7465, 0.5, 0.1747]], "relaxed_in": "r²SCAN", "starting_structure": "a calculated one from the Alexandria database"}, "values": {"mean_charges_e": {"W": 0.9, "Ni": 0.11, "Pt": -0.6}, "charges_of_unlike_sites_e": {"Ni1": 0.26, "Ni2": 0.09, "Ni3": 0.08, "Ni4": 0.15, "Ni5": 0.13, "Ni6": -0.01, "Ni7": 0.07, "Ni8": 0.14, "Pt1": -0.5, "Pt2": -0.6, "Pt3": -0.7}, "mean_basin_volumes_Å3": {"W": 13.1, "Ni": 10.8, "Pt": 16.3}}, "ground_state": {"method": "r²SCAN", "program": "our DFT code", "energy_above_hull_meV_per_atom": 85, "magnetic_order": "ferromagnetic", "kind_of_order_is_decided_in_this_method": false}, "notes_on_the_results": {"notes": ["The remaining notes are on the crystal's structure and ground state.", "The magnetic order is undecided, since the lowest states are too close to rank with confidence."]}, "run_times": {"this_property": ["Our DFT code, r²SCAN single point with Bader charges (12 atoms, 640 k-points, spin-polarised): 3.0 min on 16 vCPUs (AMD EPYC)."]}}